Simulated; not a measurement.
{"formula": "Ba2NpTaO6", "space_group": "C2/m", "property": "magnetic ground state among collinear orders", "method": {"name": "r²SCAN", "program": "dft", "known_error": "On compounds of Ce, Yb and the actinides in our tests, it told rightly whether a magnet has a net moment or is an antiferromagnet in 29 of 41, and gave moments to 30 of 43 that have no magnetic order."}, "notes": ["The moments are spins alone, and a site's is that within a sphere whose radius is about 0.4 of its atom's shortest bond.", "The values with spin–orbit coupling rest on a further run, with no atom moved and the spins started along c. All the others leave it out. A small change in an actinide's spin doesn't show that the coupling matters little.", "A partly filled 5f shell has several states in r²SCAN, and a calculation can end in one that is up to 0.1 eV per atom above the lowest, with another gap and another ranking of the magnetic orders.", "The moments on neptunium are the spins alone, without the orbital moment, which opposes the spin and is usually as large or larger. The real moments on neptunium, and their order, may be quite different, or they may vanish.", "r²SCAN puts the filled 5f levels of neptunium too high and the empty ones too low, so the real gap may be much wider than r²SCAN's, as it was by 1.5 to 2 eV in our tests of three dioxides.", "The ground state's two gaps alone don't show whether spin–orbit coupling has inverted the bands.", "With spin–orbit coupling a gap in r²SCAN is usually too narrow, unless the bands are inverted, so it needn't be nearer the real one than the gap without."], "caution": "Some of these results are doubtful; see the notes after them.", "values": {"magnetic_order": "antiferromagnetic", "kind_of_order_is_decided_in_this_method": true, "net_moment_μB_per_formula_unit": 0.0, "site_moments_μB": {"Np": [3.28, -3.28]}, "with_spin_orbit": {"sizes_of_spin_moments_μB": {"Np": 3.13}}, "without_it_on_the_same_k_points": {"sizes_of_spin_moments_μB": {"Np": 3.28}}, "list_of_orders": [{"order": "the ground state's order (spins opposed in 2/3 of the Np–Np pairs at 6.04 Å, none at 6.10 Å and all at 6.11 Å)", "energy_meV_per_magnetic_atom": -3.2}, {"order": "spins opposed in 2/3 of the Np–Np pairs at 6.04 Å, half at 6.10 Å and none at 6.11 Å", "energy_meV_per_magnetic_atom": -2.6}, {"order": "spins opposed in 2/3 of the Np–Np pairs at 6.04 Å, half at 6.10 Å and all at 6.11 Å", "energy_meV_per_magnetic_atom": -2.2}, {"order": "spins opposed in 2/3 of the Np–Np pairs at 6.04 Å, all at 6.10 Å and none at 6.11 Å", "energy_meV_per_magnetic_atom": -0.9}, {"order": "parallel spins", "energy_meV_per_magnetic_atom": 0}]}, "structure": {"cell": {"a": 10.465, "b": 6.036, "c": 6.114, "beta": 124.97}, "sites": [["Ba", "4i", 0.2472, 0, 0.7394], ["Np", "2a", 0, 0, 0], ["Ta", "2d", 0, 0.5, 0.5], ["O", "4i", 0.2703, 0, 0.2106], ["O", "8j", 0.0341, 0.266, 0.3058]], "relaxed_in": "r²SCAN", "starting_structure": "a calculated one from the Open Quantum Materials Database"}, "ground_state": {"method": "r²SCAN", "program": "dft", "energy_above_hull_meV_per_atom": 2}, "notes_on_the_results": {"notes": ["By their coarse meshes of k-points, the list's energies can be several meV off.", "The crystal's relaxation began in space group P-1 with 10 atoms in the primitive cell, and ended within 0.03 Å of the higher symmetry of space group C2/m.", "Spins are opposed in 2/3 of the Np–Np pairs at 6.04 Å and in 1/3 at 6.10 Å. With its spins parallel, the net moment is 4.00 μB per formula unit, which counts the spin outside the spheres too.", "This is the lowest state found from six collinear starts. The list's distances and energies, per Np, are from rougher runs with fewer k-points, on the structure relaxed from parallel spins. With the two compared states relaxed and with the full k-points, this state lies 2.6 meV per Np below parallel spins. The list leaves out further states, from +0.3 up."]}}